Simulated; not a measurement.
{"formula": "ZrTaSe4", "space_group": "P2/m", "property": "Bader charges", "method": {"name": "r²SCAN+rVV10, with Bader's analysis of the density", "program": "our DFT code", "known_error": "In our tests on over 100 crystals, our DFT code's and VASP's mean charges of an element differed by 0.01 e in the median, and by about 0.3 e at most, in perchlorates, where our DFT code's match a calculation with all the electrons."}, "notes": ["Sites are numbered by element in the order of the structure's list, and are given only where an element's atoms differ by 0.05 e or more.", "A Bader charge is not an oxidation state: in a salt it's usually smaller, and in an alloy it also counts how the atoms share the space.", "Our own script averages the atoms' charges, and gives any maximum of the density on a bond between two like atoms of a non-metal or metalloid to those atoms.", "Electrons between the atoms, as in an electride, count as an atom's unless the density has a maximum there.", "The values leave out spin–orbit coupling."], "structure": {"cell": {"a": 6.3, "b": 3.617, "c": 6.228, "beta": 90.15}, "sites": [["Zr", "1a", 0, 0, 0], ["Ta", "1e", 0.5, 0.5, 0], ["Se", "2m", 0.3425, 0, 0.2562], ["Se", "2n", 0.1768, 0.5, 0.7394]], "relaxed_in": "r²SCAN+rVV10", "starting_structure": "a calculated one, made by putting other elements into a structure from the Materials Project or the Crystallography Open Database and relaxing it with the learned potential PET-OMat"}, "values": {"mean_charges_e": {"Zr": 1.93, "Ta": 1.79, "Se": -0.93}, "charges_of_unlike_sites_e": {"Se1": -0.91, "Se2": -0.96}, "mean_basin_volumes_Å3": {"Zr": 13.2, "Ta": 13.7, "Se": 28.7}}, "ground_state": {"method": "r²SCAN+rVV10", "program": "our DFT code", "energy_above_hull_meV_per_atom": 38, "magnetic_order": "none"}, "run_times": {"this_property": ["Our DFT code, r²SCAN+rVV10 single point with Bader charges (6 atoms, 576 k-points): 11 s on 16 vCPUs (AMD EPYC)."]}}